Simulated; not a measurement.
{"material": "PtTeS on HfS₂", "family": "stacked monolayers of transition-metal dichalcogenides", "design": {"first": "HfS2", "second": "PtTeS"}, "what": "The band offsets of one monolayer on another. The barrier for an electron is the second sheet's conduction edge less the first's, and for a hole the first's valence edge less the second's. Where a sheet's two faces are of different elements, the one named last faces the other sheet. A polar sheet's free structure may be given either way up. No sheet's stability was tested. Structures are Cartesian, in Å.", "method": "Each free sheet is relaxed in r²SCAN+rVV10 within its structure type, after a rough relaxation in PBEsol. Its band edges against the vacuum are HSE06's, with r²SCAN's shift by spin–orbit coupling. A slightly strained common cell, relaxed in r²SCAN+rVV10, adds the dipole that joining makes. It stands for a twisted or incommensurate stack, on which the spacing and binding depend. The sheets' mixing of states and screening of each other are left out, as are excitons, and an alloy is one ordered cell. All is in VASP, without spin polarisation.", "check_against_measurements": {"summary": "Five measured barriers for electrons, all between dichalcogenides of Mo, W or Pt, were missed by 0.07 eV on average, and the difference between two that share a sheet by 0.13 eV, against 0.29 for predicting no change. Three are differences of excitons' energies that neglect their binding, so are probably too small (Baranowski 2017, Catanzaro 2023, Zhao 2024), one is converted from a valence offset (Li 2021, with Goryca 2019's gaps), and the only one from tunnelling spectra was missed by 0.26 eV (Zhang 2025). No polar sheet, no sheet of Zr, Hf or Pd, and no gap or binding energy was checked.", "properties": {"barrier for electrons": {"bar": "missed, with only five measured junctions and four independent changes, where it asks for six of each (their error in a change was 0.13 eV, against 0.29 for predicting none)", "least_change_taken_as_resolved": "0.3 eV"}}, "failed": {"barrier for holes": "an error in a change of 1.12 eV, against a bar of 0.35 and 1.07 for predicting no change, mostly through three doubtful measurements among nine"}}, "first": {"name": "HfS2", "formula": "HfS2", "structure_type": "octahedra, like CdI₂", "edges_against_the_facing_vacuum_eV": {"r2SCAN": {"valence": -6.692, "conduction": -5.065}, "HSE06": {"valence": -6.999, "conduction": -4.911}, "HSE06_with_spin_orbit_shift": {"valence": -6.925, "conduction": -4.918}}, "edges_in_this_cell's_zone": ["Γ", "M"], "gap_eV": 2.007, "least_direct_gap_eV": 2.883, "vacuum_rise_from_far_to_facing_side_eV": 0.0, "before_relaxing": {"symbols": ["S", "Hf", "S"], "cell": [[3.6465, 0.0, 0.0], [-1.82325, 3.157962, 0.0], [0.0, 0.0, 16.877623]], "positions": [[-0.0, 2.105308, 7.0], [0.0, 0.0, 8.438812], [1.82325, 1.052654, 9.877623]]}, "relaxed": {"symbols": ["S", "Hf", "S"], "cell": [[3.628752, 0.0, 0.0], [-1.814376, 3.142591, 0.0], [0.0, 0.0, 16.875097]], "positions": [[-0.0, 2.095061, 7.0], [-0.0, 0.0, 8.437548], [1.814376, 1.04753, 9.875097]]}}, "second": {"name": "PtTeS", "formula": "PtTeS", "structure_type": "octahedra, like CdI₂", "edges_against_the_facing_vacuum_eV": {"r2SCAN": {"valence": -6.576, "conduction": -5.498}, "HSE06": {"valence": -6.78, "conduction": -5.339}, "HSE06_with_spin_orbit_shift": {"valence": -6.597, "conduction": -5.367}}, "edges_in_this_cell's_zone": ["Γ", "K"], "gap_eV": 1.23, "least_direct_gap_eV": 1.786, "vacuum_rise_from_far_to_facing_side_eV": 1.621, "before_relaxing": {"symbols": ["S", "Pt", "Te"], "cell": [[3.4463, 0.0, 0.0], [-1.72315, 2.984583, 0.0], [0.0, 0.0, 17.243592]], "positions": [[-0.0, 1.989722, 7.0], [0.0, 0.0, 8.359818], [1.72315, 0.994861, 10.243592]]}, "relaxed": {"symbols": ["S", "Pt", "Te"], "cell": [[3.755893, 0.0, 0.0], [-1.877947, 3.252699, 0.0], [0.0, 0.0, 16.6527]], "positions": [[-0.0, 2.168466, 7.0], [-0.0, 0.0, 8.208981], [1.877947, 1.084233, 9.6527]]}}, "alignment": "type I, with both carriers lowest in PtTeS", "barriers_from_first_into_second_eV": {"electron": -0.388, "hole": -0.389}, "stack": {"principal_strains": [[-0.0028, -0.0028], [0.0028, 0.0028]], "spacing_A": 3.264, "rigid_binding_meV_per_A2": 14.52, "rise_of_second_sheet_by_the_dipole_eV": 0.062, "before_relaxing": {"symbols": ["S", "Hf", "S", "S", "Hf", "S", "S", "Hf", "S", "S", "Hf", "S", "S", "Hf", "S", "S", "Hf", "S", "S", "Hf", "S", "S", "Hf", "S", "S", "Hf", "S", "S", "Hf", "S", "S", "Hf", "S", "S", "Hf", "S", "S", "Hf", "S", "S", "Pt", "Te", "S", "Pt", "Te", "S", "Pt", "Te", "S", "Pt", "Te", "S", "Pt", "Te", "S", "Pt", "Te", "S", "Pt", "Te", "S", "Pt", "Te", "S", "Pt", "Te", "S", "Pt", "Te", "S", "Pt", "Te", "S", "Pt", "Te"], "cell": [[13.047273, 0.0, 0.0], [-6.523636, 11.299271, 0.0], [0.0, 0.0, 22.929797]], "positions": [[-1.505454, 8.981472, 7.0], [-3.010909, 10.430096, 8.437548], [-3.512727, 8.402022, 9.875097], [2.007274, 8.112297, 7.0], [0.501819, 9.560922, 8.437548], [0.0, 7.532848, 9.875097], [5.520001, 7.243122, 7.0], [4.014546, 8.691747, 8.437548], [3.512728, 6.663673, 9.875097], [9.032728, 6.373948, 7.0], [7.527274, 7.822572, 8.437548], [7.025455, 5.794498, 9.875097], [-0.501818, 5.504773, 7.0], [-2.007272, 6.953398, 8.437548], [-2.509091, 4.925324, 9.875097], [3.01091, 4.635598, 7.0], [1.505455, 6.084223, 8.437548], [1.003636, 4.056149, 9.875097], [6.523637, 3.766423, 7.0], [5.018182, 5.215048, 8.437548], [4.516364, 3.186974, 9.875097], [10.036364, 2.897249, 7.0], [8.53091, 4.345874, 8.437548], [8.029091, 2.317799, 9.875097], [0.501819, 2.028074, 7.0], [-1.003636, 3.476699, 8.437548], [11.541819, 1.448625, 9.875097], [4.014546, 1.158899, 7.0], [2.509091, 2.607524, 8.437548], [2.007273, 0.57945, 9.875097], [7.527273, 0.289725, 7.0], [6.021819, 1.738349, 8.437548], [-1.003636, 11.009546, 9.875097], [4.516365, 10.719821, 7.0], [9.534546, 0.869175, 8.437548], [2.509091, 10.140372, 9.875097], [-5.018181, 9.850646, 7.0], [0.0, 0.0, 8.437548], [6.021819, 9.271197, 9.875097], [9.008182, 0.17, 13.277097], [10.095455, 2.053212, 14.486078], [7.920909, 2.053212, 15.929797], [5.746364, 5.819636, 13.277097], [6.833637, 7.702847, 14.486078], [4.659091, 7.702848, 15.929797], [5.746364, 2.053212, 13.277097], [6.833637, 3.936424, 14.486078], [4.659091, 3.936424, 15.929797], [-0.777272, 9.586059, 13.277097], [6.833637, 0.17, 14.486078], [4.659091, 0.17, 15.929797], [2.484546, 7.702848, 13.277097], [3.571819, 9.586059, 14.486078], [1.397273, 9.58606, 15.929797], [2.484545, 3.936424, 13.277097], [3.571819, 5.819636, 14.486078], [1.397273, 5.819636, 15.929797], [2.484545, 0.17, 13.277097], [3.571818, 2.053212, 14.486078], [1.397272, 2.053212, 15.929797], [-0.777273, 5.819636, 13.277097], [0.31, 7.702847, 14.486078], [-1.864546, 7.702848, 15.929797], [-0.777273, 2.053212, 13.277097], [0.31, 3.936424, 14.486078], [-1.864546, 3.936424, 15.929797], [5.746364, 9.586059, 13.277097], [0.31, 0.17, 14.486078], [11.182727, 0.17, 15.929797], [-4.039091, 7.702848, 13.277097], [-2.951818, 9.586059, 14.486078], [-5.126364, 9.58606, 15.929797], [9.008182, 3.936424, 13.277097], [-2.951818, 5.819636, 14.486078], [7.920909, 5.819636, 15.929797]]}, "relaxed": {"symbols": ["S", "Hf", "S", "S", "Hf", "S", "S", "Hf", "S", "S", "Hf", "S", "S", "Hf", "S", "S", "Hf", "S", "S", "Hf", "S", "S", "Hf", "S", "S", "Hf", "S", "S", "Hf", "S", "S", "Hf", "S", "S", "Hf", "S", "S", "Hf", "S", "S", "Pt", "Te", "S", "Pt", "Te", "S", "Pt", "Te", "S", "Pt", "Te", "S", "Pt", "Te", "S", "Pt", "Te", "S", "Pt", "Te", "S", "Pt", "Te", "S", "Pt", "Te", "S", "Pt", "Te", "S", "Pt", "Te", "S", "Pt", "Te"], "cell": [[13.047273, 0.0, 0.0], [-6.523636, 11.299271, 0.0], [0.0, 0.0, 22.792426]], "positions": [[-1.504663, 8.98199, 7.000957], [-3.011564, 10.430593, 8.445606], [-3.509103, 8.405601, 9.880168], [2.007253, 8.11179, 7.001234], [0.501305, 9.560466, 8.447382], [0.000843, 7.533568, 9.892942], [5.520594, 7.240357, 7.000544], [4.014335, 8.691287, 8.446382], [3.515114, 6.661379, 9.889604], [9.033251, 6.374493, 7.001391], [7.527642, 7.822736, 8.44576], [7.028668, 5.794834, 9.886779], [-0.501776, 5.504673, 7.00143], [-2.006976, 6.953428, 8.447335], [-2.507964, 4.925792, 9.891218], [3.009302, 4.634362, 7.001936], [1.505243, 6.084223, 8.448104], [0.999907, 4.056663, 9.890084], [6.523648, 3.76588, 7.002236], [5.017844, 5.21542, 8.446849], [4.514676, 3.187734, 9.890957], [10.034164, 2.897504, 7.001835], [8.531558, 4.346177, 8.447107], [8.02948, 2.317623, 9.892168], [0.500246, 2.02918, 7.000737], [-1.003586, 3.476491, 8.447004], [11.538554, 1.445996, 9.881874], [4.015224, 1.16133, 7.000962], [2.508115, 2.608016, 8.447009], [2.00336, 0.581836, 9.876513], [7.528282, 0.289559, 7.002348], [6.021296, 1.738431, 8.447102], [-1.005392, 11.012839, 9.888822], [4.514981, 10.719586, 7.000637], [9.534278, 0.868377, 8.446857], [2.508642, 10.135619, 9.887734], [-5.018029, 9.851115, 7.0], [-0.000638, -0.000204, 8.445481], [6.023035, 9.268795, 9.873889], [9.008078, 0.174921, 13.148475], [10.094997, 2.054028, 14.350978], [7.921006, 2.053677, 15.787901], [5.739725, 5.820039, 13.148827], [6.833471, 7.701992, 14.353253], [4.657497, 7.703546, 15.790601], [5.748894, 2.049804, 13.145452], [6.834121, 3.935783, 14.34995], [4.659203, 3.936782, 15.789517], [-0.77643, 9.581732, 13.147209], [6.834035, 0.170375, 14.350896], [4.659424, 0.169648, 15.789214], [2.480742, 7.704525, 13.147249], [3.570433, 9.58668, 14.352748], [1.396235, 9.584963, 15.79109], [2.487522, 3.937709, 13.146705], [3.572483, 5.819588, 14.352433], [1.39717, 5.820601, 15.792426], [2.489027, 0.166301, 13.157788], [3.573698, 2.054682, 14.351453], [1.398374, 2.055186, 15.79047], [-0.776684, 5.819349, 13.144871], [0.309906, 7.702941, 14.351521], [-1.863583, 7.701615, 15.791559], [-0.771462, 2.057318, 13.153746], [0.311415, 3.937306, 14.352317], [-1.862932, 3.936281, 15.79093], [5.74313, 9.589941, 13.160477], [0.311227, 0.170635, 14.355294], [11.182251, 0.170826, 15.78973], [-4.042221, 7.696222, 13.154764], [-2.950468, 9.58504, 14.353466], [-5.125811, 9.584925, 15.790539], [9.007717, 3.938009, 13.145338], [-2.950821, 5.817588, 14.352448], [7.921144, 5.819131, 15.78904]]}}, "run_times": ["r²SCAN+rVV10 relaxation of a free sheet in VASP, on 9×9 k-points (3 atoms): 265 s on 16 vCPUs (Intel Xeon).", "r²SCAN and HSE06 bands of a free sheet in VASP, on 18×18 k-points (3 atoms): 206 s on 16 vCPUs (Intel Xeon).", "r²SCAN bands of a free sheet with spin–orbit coupling in VASP, on 36×36 k-points (3 atoms): 525 s on 16 vCPUs (AMD EPYC).", "r²SCAN+rVV10 relaxation of a free sheet in VASP, on 8×8 k-points (3 atoms): 341 s on 16 vCPUs (Intel Xeon).", "r²SCAN and HSE06 bands of a free sheet in VASP, on 12×12 k-points (3 atoms): 122 s on 16 vCPUs (AMD EPYC).", "r²SCAN bands of a free sheet with spin–orbit coupling in VASP, on 24×24 k-points (3 atoms): 206 s on 16 vCPUs (Intel Xeon).", "r²SCAN+rVV10 search for the stack's spacing in VASP, on 2×2 k-points (75 atoms): 3,780 s on 60 vCPUs (Intel Xeon).", "r²SCAN+rVV10 relaxation of the stack in VASP, on 2×2 k-points (75 atoms): 1,631 s on 60 vCPUs (AMD EPYC).", "r²SCAN+rVV10 energy and dipole of the stack in VASP, on 2×2 k-points (75 atoms): 1,527 s on 60 vCPUs (AMD EPYC).", "r²SCAN+rVV10 energy and dipole of the stack's lower sheet in VASP, on 2×2 k-points (39 atoms): 543 s on 60 vCPUs (AMD EPYC).", "r²SCAN+rVV10 energy and dipole of the stack's upper sheet in VASP, on 2×2 k-points (36 atoms): 300 s on 60 vCPUs (AMD EPYC)."]}